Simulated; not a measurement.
{"formula": "Pt4Sn", "space_group": "I4/m", "property": "relaxed structure and formation energy", "method": {"name": "r²SCAN", "program": "our DFT code", "known_error": "On alloys and other crystals with few anions or none in our tests, it missed measured formation enthalpies by 0.05 eV per atom and volumes by 1.5% on average. Its competing phases and elements may have used any of our builds. Put on one zero, their energies agreed within 0.13 meV per atom in nine of ten, but about one magnetic run in fifty ended in another state."}, "notes": ["A learned potential took the relaxation's first steps, and DFT finished it. No distortion of lower symmetry was looked for, except any that an order of spins or orbitals brings, so the crystal may be unstable against one.", "The values with spin–orbit coupling rest on a further run, with no atom moved. All the others leave it out. In our tests on six compounds, our DFT code and VASP differed by 0.01 eV per atom on average in the coupling's effect on the formation energy.", "The hull is built from a list of measured and predicted phases of these elements, in the same method. Most of those were relaxed by a learned potential and then loosely by DFT, which in a few left the potential's cell as it was.", "In our tests the cohesive energies of 22 transition metals missed by 0.4 eV per atom on average, and a compound carries its elements' errors in proportion.", "The states at the Fermi level are averaged over about 0.1 eV.", "The formation energy is relative to fcc Pt and grey Sn.", "Our list of phases has no other structure of this formula, so none was compared.", "r²SCAN puts grey tin, the reference for Sn, about 0.1 eV per atom too far below white tin, the metal (against the real difference in Mehl et al., arXiv:2010.07168). So a metal's formation energy can be about 0.1 eV too high for each Sn atom, as our fit to measured intermetallics also finds, with a wide scatter. That changes its energy above the hull only where elemental Sn is a competing phase."], "structure": {"cell": {"a": 6.284, "c": 4.095}, "sites": [["Pt", "8h", 0.1971, 0.401, 0], ["Sn", "2a", 0, 0, 0]], "relaxed_in": "r²SCAN", "before_relaxation": {"source": "a calculated one from the Alexandria database", "space_group": "I4/m", "cell": {"a": 6.327, "c": 4.142}, "sites": [["Pt", "8h", 0.1966, 0.4009, 0], ["Sn", "2a", 0, 0, 0]]}}, "values": {"formation_energy_eV_per_atom": -0.226, "energy_above_hull_meV_per_atom": 88, "cohesive_energy_eV_per_atom": 5.42, "band_gap_eV": 0.0, "states_at_fermi_level_per_eV_per_atom": 0.63, "unenhanced_sommerfeld_coefficient_mJ_per_K2_per_mol_of_atoms": 1.49, "density_g_per_cm3": 18.47, "volume_Å3_per_atom": 16.17, "magnetic_order": "none", "formation_energy_with_spin_orbit_eV_per_atom": -0.195, "band_gap_with_spin_orbit_eV": 0.0, "states_at_fermi_level_with_spin_orbit_per_eV_per_atom": 0.68, "dimensions_of_bonding": 3, "is_polar": false, "nearest_neighbours_Å": {"Pt–Pt": 2.77, "Pt–Sn": 2.81}, "neighbours": {"Pt": "9 Pt (1 at 2.77, 6 at 2.83 and 2 at 2.87 Å) and 3 Sn (1 at 2.81 and 2 at 2.86 Å) [cuboctahedron]", "Sn": "12 Pt (4 at 2.81 and 8 at 2.86 Å) [cuboctahedron]"}, "lowest_mixture_of_other_formulas": [{"formula": "Pt3Sn", "space_group": "Pm-3m", "share_of_atoms": 0.8, "formation_energy_eV_per_atom": -0.393, "structure_is_from": "the Materials Project"}, {"formula": "Pt", "share_of_atoms": 0.2}], "energy_above_that_mixture_meV_per_atom": 88}, "notes_on_the_results": {"notes": ["No lower state came from starting with parallel spins."]}, "run_times": {"relaxation_and_ground_state": ["The learned potential PET-MAD, first guess at the structure, which DFT may not use (5 atoms): 12 s on 4 vCPUs (AMD EPYC).", "Our DFT code, r²SCAN single point, 5 runs (5 atoms): from 3 s (384 k-points, light settings) to 12 s (1,215 k-points) on 4 vCPUs, summing to 34 s.", "Our DFT code, r²SCAN relaxation (5 atoms, 500 k-points, 6 steps): 22 s on 4 vCPUs (Intel Xeon).", "Our DFT code, r²SCAN single point with band energies (5 atoms, 640 k-points, bands at 366 k-points): 19 s on 4 vCPUs (AMD EPYC).", "Our DFT code, r²SCAN single point with density of states (5 atoms, 7×7×7 k-mesh, 14×14×14 k-mesh for the density of states): 14 s on 4 vCPUs (Intel Xeon).", "Our DFT code, r²SCAN+SOC single point with density of states (5 atoms, 7×7×7 k-mesh, 14×14×14 k-mesh for the density of states): 16 s on 16 vCPUs (Intel Xeon).", "Together these used 11 vCPU-minutes."]}}